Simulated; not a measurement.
{"formula": "K4ICl3", "space_group": "Cmmm", "property": "Bader charges", "method": {"name": "r²SCAN+rVV10, with Bader's analysis of the density", "program": "our DFT code", "known_error": "In our tests on over 100 crystals, our DFT code's and VASP's mean charges of an element differed by 0.01 e in the median, and by about 0.3 e at most, in perchlorates, where our DFT code's match a calculation with all the electrons."}, "notes": ["A Bader charge is not an oxidation state: in a salt it's usually smaller, and in an alloy it also counts how the atoms share the space.", "Our own script averages the atoms' charges, and gives any maximum of the density on a bond between two like atoms of a non-metal or metalloid to those atoms.", "The values leave out spin–orbit coupling.", "The remaining notes are on the crystal's structure and ground state.", "The gap of a halide in r²SCAN+rVV10 is typically 25 to 35% too narrow, by our tests.", "With spin–orbit coupling a gap in r²SCAN+rVV10 is usually too narrow, so it needn't be nearer the real one than the gap without."], "structure": {"cell": {"a": 9.117, "b": 12.893, "c": 4.556}, "sites": [["K", "4g", 0.2294, 0, 0], ["K", "4j", 0, 0.2402, 0.5], ["I", "2c", 0.5, 0, 0.5], ["Cl", "2d", 0, 0, 0.5], ["Cl", "4e", 0.25, 0.25, 0]], "relaxed_in": "r²SCAN+rVV10", "starting_structure": "a calculated one from the Alexandria database"}, "values": {"mean_charges_e": {"K": 0.84, "I": -0.79, "Cl": -0.86}, "mean_basin_volumes_Å3": {"K": 21.9, "I": 56.2, "Cl": 41.1}}, "ground_state": {"method": "r²SCAN+rVV10", "program": "our DFT code", "energy_above_hull_meV_per_atom": 26, "magnetic_order": "none"}, "run_times": {"this_property": ["Our DFT code, r²SCAN+rVV10 single point with Bader charges (8 atoms, 128 k-points): 20 s on 4 vCPUs (Intel Xeon)."]}}